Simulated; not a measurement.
{"formula": "VMoO5", "space_group": "P4/n", "property": "each d shell's own U and V, and the gap and moments with them", "method": {"name": "linear response for U and V in r²SCAN, starting from the crystal as relaxed in r²SCAN+U+rVV10 (U = 1 eV on V and 2.7 eV on Mo)", "program": "dft", "settings": {"element": "V"}, "run_in": "r²SCAN+U+V", "as_run": ["The DFT code calculated U and V by linear response in r²SCAN, from small finite shifts of the levels, in the ground state's magnetic order and with no atom moved, and repeated that until they were self-consistent."], "by_quantity": ["band gap, spin moment of V: r²SCAN with its own U and V"], "in_general": "U, the repulsion within a d shell, and V, that with the ligands' p shells, come from their occupations' response to shifted levels, self-consistently in r²SCAN, on the ground state's structure and magnetic order. A U belongs to its functional and orbitals, here the 2+ ions'. Gaps missed measured ones by 0.4 eV on average in chlorides, bromides and chalcogenides, and 1 in oxides. MnF₂'s is over 3 eV too narrow. The DFT code calculates the states, their responses and each U and V. Our own scripts take means, gaps and orbitals' shares from its outputs, and the middle of any V that it gives only as a range.", "caveats": ["U and V are calculated, but the orbitals on which they act were chosen here partly for giving gaps nearer to some measured ones, perhaps including this crystal's."]}, "notes": ["The DFT code calculated U and V by linear response in r²SCAN, from small finite shifts of the levels, in the ground state's magnetic order and with no atom moved, and repeated that until they were self-consistent."], "structure": {"origin_choice": 2, "cell": {"a": 6.552, "c": 4.127}, "sites": [["V", "2c", 0.25, 0.25, 0.3434], ["Mo", "2a", 0.25, 0.75, 0], ["O", "2c", 0.25, 0.25, 0.7325], ["O", "8g", 0.0367, 0.6911, 0.7563]], "relaxed_in": "r²SCAN+U+rVV10 (U = 1 eV on V and 2.7 eV on Mo)", "starting_structure": "a measured one from the Crystallography Open Database"}, "values": {"mean_U_by_linear_response_in_r²SCAN_in_eV": 6.37, "mean_V_to_the_ligands_by_linear_response_in_r²SCAN_in_eV": 1.47, "band_gap_by_r²SCAN+U+V_in_eV": 4.23, "band_gap_by_r²SCAN+U_with_its_own_U_and_no_V_in_eV": 3.61, "largest_moment_of_an_atom_by_r²SCAN+U+V_in_μB": 0.75}, "notes_on_the_results": {"notes": ["U: Mo 3.86 and V 6.37 eV. V: Mo–O 0.92 eV at 1.76 Å; V–O 1.51 eV at 1.61 Å and 1.45 eV at 1.96 Å. The V–O bonds of 2.52 Å take the V of those of 1.61 Å, here and in the mean, since they join the same two atoms of the cell.", "Raising the d levels of one V atom drives electrons out of its shell at 0.314 per eV with the potential held, and at 0.106 once the other electrons have responded. U is roughly the difference of those two rates' reciprocals.", "Occupations of the natural d orbitals, out of 1: V, 3.01 electrons, majority 0.98, 0.36, 0.27 × 2, 0.19 and minority 0.29, 0.19 × 3, 0.05; Mo, 3.74 electrons, 0.39, 0.37 × 4 of each spin.", "Band gap: U and V give 4.23 eV, the same U alone gives 3.61 eV, and plain r²SCAN gives 1.28 eV.", "Moments within atomic spheres, with U and V, with the same U alone and with neither, in turn: V 0.75, 0.80 and 0.64 μB.", "Within 0.3 eV of the k-mesh's band edges, the valence band is 80% O p and 17% V d, and the conduction band 42% Mo d, 30% V d and 25% O p. Here d is counted on the 2+ ions' orbitals. So large a U sinks the filled d levels too far: the top came out mostly O p even in oxides whose real top is a 3d shell's, such as LiCoO₂, so this can't show whether the real top is d or p."]}, "run_times": {"this_calculation": ["r²SCAN+U+V self-consistent Hubbard parameters by finite-difference linear response in the cell and a supercell, with ground states and bands (112 atoms, 4 k-points, spin-polarised): 37 min on 60 vCPUs (Intel Xeon)."]}}